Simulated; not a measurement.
{"title": "Diffusion of H through CoTi, as an interstitial", "method": "Plane-wave PAW DFT in VASP 6.6.1, in a neutral periodic cell of the ideal crystal, of fixed size, with no spin–orbit coupling. The supercells have no spin, though PBEsol tested the guest's main structures for a moment. The learned potentials PET-OMat-S 1.0 and PET-MAD-S 1.6 proposed structures and shaped the optimiser's steps, and give none of the values. r²SCAN relaxed them with quicker settings: a coarse 2×2×2 k-mesh, a smearing of 0.2 eV, a cutoff of 400 eV, and softer PAW datasets, some with fewer semicore shells. Those also gave the guest's force constants, by central differences with the host held still. Its final energies are single points at 500 eV, with the recommended or harder datasets, on a 5×5×5 mesh in the coarse mesh's density (Harris's energy), extrapolated from a smearing of 0.1 eV to none. For those each structure was given any symmetry that it had within 0.1 Å, and stretched to those datasets' lattice, which was relaxed at 800 eV. r²SCAN+rVV10, PBEsol and RPBE gave single points at those structures on the coarse mesh, stretched to each one's own lattice (for r²SCAN+rVV10 only to first order, by the pressure), and take r²SCAN's correction for the mesh and its force constants. Each relaxed its own gases and elements.", "search": "Between them the potentials found 21 forms and tried 160 paths. r²SCAN's runs on those that could matter numbered 115 for single points, 12 for relaxations and 17 for searches for saddles. Each new saddle that converged was followed down to its ends. Twenty random cases were searched again, harder and from another seed but with the same potentials. They gave no path that was over 0.02 eV (1%) lower. The guest may push out a host atom that stays near, but the crystal has no other defect. In a real film, grain boundaries are often much faster than the lattice.", "definitions": "A migration barrier is the highest saddle of the lowest path found on which the guest can travel without end in those directions, over its lowest form. Directions are on the conventional cell's three axes. The diffusivity is a lone interstitial's, from harmonic transition-state theory for each hop found, summed over the crystal's network of them. It counts only the guest's own vibrations, and leaves out the host's, tunnelling, recrossing, expansion, melting and changes of phase. The theory fails where a barrier is under a few kT, and an error of 0.1 eV is 0.75 decades at 400 °C. The activation energy and D₀ are those of the tangent to ln D against 1/kT. The permeability is the interstitials' steady flux times a film's thickness, with 1 bar of each named gas on one side and no guest on the other. It assumes a dilute solution, surfaces in equilibrium with the gases, and that no compound of the guest forms, so under a reactive gas it's only a coefficient, to be scaled down to the guest's real activity. A relaxation volume is the defect's swelling of the crystal at a fixed shape: the rise in the cell's pressure times its volume, over the bulk modulus for an even scaling of the perfect crystal. A free crystal's can differ much where the crystal is anisotropic or its atoms shift under pressure, and a small one even in sign. The strain energy is roughly what the even swelling would release, and hasn't been taken off.", "known_errors": "The main method was set against measurements of hydrogen in compounds: 1 of its activation energies was off by 22% (0.10 eV too high). That had too few cases for a verdict. Any other quantity here is unchecked. In tests, a still finer mesh moved barriers by up to 0.04 eV (3%) in eight cases, harder datasets at 600 eV by up to 0.01 eV (1%) in six, and a self-consistent density by as much in five. The fine mesh's own correction can be 0.2 eV (about 10%), so the path that the coarse one chose may not be quite the lowest. The cell's size wasn't tested. Relaxation volumes come from the coarse mesh, and were up to 12% off for five interstitials, and probably about 20% for copper's vacancy, though one doubtful test gave 50%. A hop that seemed to lie well under the highest had only one single point, which can miss its top.", "doubts": ["Some of these results are doubtful; see the notes after them."], "host": {"name": "CoTi", "structure": "CsCl type", "space_group": "Pm-3m (221)", "r²SCAN lattice constants, Å": [2.954, 2.954, 2.954], "r²SCAN bulk modulus, under a uniform stretch with no relaxation, GPa": 197, "supercell": "108 sites, about 13 Å or more from their images", "formation energy, eV per atom": {"r²SCAN": -0.28, "r²SCAN+rVV10": -0.28, "PBEsol": -0.41, "RPBE": -0.35}, "r²SCAN mean Bader charges, e": {"Co": -1.3, "Ti": 1.3}}, "no_result": "The search converged no path in r²SCAN on which the guest travels without end. That is the search's failure, and doesn't mean that the guest can't move.", "the lowest form, in r²SCAN": {"form": "The guest lies 1.48 Å from the nearest site, which is one of Co.", "guest's nearest atoms' distances, Å": {"Co": [1.75, 1.75], "Ti": [2.06, 2.06, 2.08, 2.08]}, "guest's Bader charge, e": -0.51, "guest's Bader volume, Å³": 4.2, "relaxation volume, Å³": 8.2, "strain energy of the fixed cell, eV": 0.03, "atoms around the guest (x y z from it, Å)": "Co 0.17 -0.31 -1.72; Co 0.17 0.31 1.72; Ti 1.43 1.48 0.00; Ti 1.43 -1.48 0.00; Ti -1.52 1.41 0.10; Ti -1.52 -1.41 -0.10; Co -0.10 -3.05 1.34; Co -0.10 3.05 -1.34; Ti -1.47 -1.34 2.72; Ti -1.47 1.34 -2.72; Co 2.94 -0.29 -1.68; Co 2.94 0.29 1.68; Co -0.05 3.04 1.55; Co -0.05 -3.04 -1.55; Ti 1.44 1.39 -2.84; Ti 1.44 -1.39 2.84"}, "notes_on_the_results": {"doubts": ["With spin, both r²SCAN and PBEsol make this crystal ferromagnetic, which may well be an error of theirs. These runs leave that out.", "With the lowest interstitial the whole cell distorts (its far half by 0.15 Å), so its energy may depend much on the cell's size."]}, "run_times": ["a perfect crystal, relaxed in r²SCAN in VASP, 4 runs (2 atoms): 70 to 251 s each on 32 vCPUs (AMD EPYC).", "a perfect crystal, relaxed in PBEsol in VASP, 3 runs (2 atoms): 37 to 151 s each on 32 vCPUs (AMD EPYC, Intel Xeon).", "a perfect crystal, relaxed in RPBE in VASP, 3 runs (2 atoms): 44 to 172 s each on 32 vCPUs (AMD EPYC, Intel Xeon).", "a perfect crystal, relaxed in r²SCAN+rVV10 in VASP, 3 runs (2 atoms): 136 to 262 s each on 32 vCPUs (AMD EPYC).", "a reference gas, relaxed in r²SCAN in VASP, with its vibrations (2 atoms): 197 s on 16 vCPUs (AMD EPYC).", "a reference gas, relaxed in PBEsol in VASP, with its vibrations (2 atoms): 195 s on 16 vCPUs (AMD EPYC).", "a reference gas, relaxed in RPBE in VASP, with its vibrations (2 atoms): 90 s on 16 vCPUs (AMD EPYC).", "a reference gas, relaxed in r²SCAN+rVV10 in VASP, with its vibrations (2 atoms): 550 s on 16 vCPUs (AMD EPYC).", "single points in r²SCAN and r²SCAN+rVV10 in VASP, with Bader charges by critic2, and r²SCAN's levels on the fine mesh, 4 runs (108 to 109 atoms): 5,205 to 22,642 s each on 32 vCPUs (AMD EPYC).", "a PBEsol single point in VASP, on the coarse mesh, 4 runs (108 to 109 atoms): 1,391 to 2,088 s each on 16 vCPUs (AMD EPYC, Intel Xeon).", "a RPBE single point in VASP, on the coarse mesh, 4 runs (108 to 109 atoms): 1,320 to 1,856 s each on 16 vCPUs (Intel Xeon).", "a search for forms and paths with the learned potential PET-OMat-S 1.0, which only proposes structures (109 atoms): 259 s on 8 vCPUs (Intel Xeon).", "a search for forms and paths with the learned potential PET-MAD-S 1.6, which only proposes structures (109 atoms): 1,197 s on 8 vCPUs (AMD EPYC).", "the choice of the next runs, with any further paths from the learned potential PET-OMat-S 1.0, 18 runs: 4 to 141 s each on 4 vCPUs (AMD EPYC, Intel Xeon).", "a r²SCAN single point in VASP, to screen a proposed structure, 115 runs (109 atoms): 1,269 to 4,588 s each on 16 vCPUs (AMD EPYC, Intel Xeon).", "a r²SCAN relaxation in VASP, with the guest's force constants, 12 runs (109 atoms): 2,823 to 11,756 s each on 32 vCPUs (AMD EPYC, Intel Xeon).", "a r²SCAN search for a saddle in VASP, with the guest's force constants and a descent to its ends, 10 runs (109 atoms): 6,159 to 13,271 s each on 32 vCPUs (AMD EPYC).", "a r²SCAN search for a saddle in VASP, from an elastic band, with the guest's force constants and a descent to its ends, 7 runs (109 atoms): 6,839 to 14,063 s each on 32 vCPUs (AMD EPYC, Intel Xeon).", "PBEsol single points in VASP, with and without spin (109 atoms): 8,197 s on 16 vCPUs (AMD EPYC)."]}